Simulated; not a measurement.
{"material": "amorphous SiO₂/largely crystalline HfO₂ with an oxide layer of 75% Ce and 25% Lu", "family": "dipole layers between amorphous silica and largely crystalline hafnia", "design": {"dopant": "Lu", "codopant": "Ce", "share": 75}, "added_cations_1e14_per_cm2": {"Ce": 5.44, "Lu": 1.81}, "method": "Learned potentials made this structure. NEP89 quenched the two films, and PET-MAD relaxed them, and then, with every mass set to 25 u, melted the middle of the stack at 5000 K, held it at 3200 K for 4.5 ps, cooled it to 1400 K in 9 ps and then to 100 K, and relaxed it. r²SCAN at 500 eV (PAW, Γ point, dipole correction) then relaxed it for up to 12 steps, towards 0.12 eV/Å. Atoms tagged 0 stayed where the potentials put them, and those tagged 2 moved as one body. The undoped stacks' and crystalline oxides' values were calculated beforehand in the DFT code, with the same PAW files. A threshold shift is the vacuum step of a blank, which is the same stack with a layer of HfO₂, less this stack's.", "check_against_measurements": "This method missed its check: for six elements, differences between mean shifts were 0.32 V off, where 0.25 was allowed and predicting no change gives 0.44. That supports a large change's direction, and not its size. The other quantities are unchecked. No measured shift was compared for Ce. No measured shift was compared for Lu.", "limits": "There is no silicon channel, gate metal or fixed charge, and the layer was put at the interface by hand. The potentials have no explicit long-range electrostatics. PET-MAD's energies favour large dipoles more than r²SCAN's do, so it probably exaggerates differences between layers. The slab's free faces can set its gap. The melt's height is fixed by an assumed volume for each oxide, which the added thickness mostly repeats.", "note": "This is one small glass. Its step scatters from glass to glass by 0.6 to 1.2 V, depending on the layer, so only the mean of many is a prediction. A state's shares are as the DFT code divides it among the atoms, and another division would give other shares.", "zero_of_the_shifts": "The blank only adds HfO₂ to HfO₂, which should shift nothing, yet its vacuum step lies 0.26 ± 0.05 V from that of the stack with no layer, for an unknown cause. So the zero of these shifts is unsure by about that much, and those from the blank were mostly more negative than the measured ones.", "threshold_shift_of_all_cells_V": {"mean": -0.427, "standard_error": 0.062, "cells": 127, "mean_from_the_stack_with_no_layer": -0.159}, "r2SCAN": {"vacuum_step_hafnia_less_silica_eV": -0.746, "slab_gap_eV": 0.733, "highest_filled_state_shares": {"Si": 0.0, "O": 0.96, "Hf": 0.04, "Ce": 0.0, "Lu": 0.0}, "lowest_empty_state_shares": {"Si": 0.0, "O": 0.04, "Hf": 0.0, "Ce": 0.95, "Lu": 0.0}, "threshold_shift_V": 0.125, "largest_force_left_eV_per_angstrom": 0.099, "dopants": {"Ce": {"effective_coordination_number": 4.67, "oxygen_bond_angstrom": 2.225, "share_of_its_oxygens_on_Si": 0.29, "share_of_its_oxygens_on_Hf": 0.62}, "Lu": {"effective_coordination_number": 5.14, "oxygen_bond_angstrom": 2.191, "share_of_its_oxygens_on_Si": 0.4, "share_of_its_oxygens_on_Hf": 0.6}}, "Si_O_Si_bridges": 42, "oxygens_on_one_Si": 12, "O_O_bonds": 0}, "structure_from_the_learned_potentials": {"cell_angstrom": [10.5, 10.5, 30.0], "elements": "Si O O Si Si O O O O Si O O O Si O Si O Si O O O O Si O Si Si Si Si O O Si O O O Si Si Si Si O O O O Si O O O Si O O O O O O O O Si O O O O O O O O O Si O Si O Si O Si O O O Hf O O Hf O Hf Hf Hf O O Hf Hf O Hf O O O Hf O Hf O O O O O Hf Hf O O Hf O Hf O O O O O O Hf Hf O O Hf O O O O O Hf O Hf O O O Hf O Hf O O O Hf Hf O O Hf O O O O O Ce Ce O O O O O Ce Ce O O O O Lu Ce O Ce O O O O Lu", "tags": "01111010111010101101110001110011001101001000010100111111110111100010000121221121212121122221121111212221221111211112212212112222221221121211212111111111111111111111111", "positions_angstrom": [[6.169, 8.598, 8.723], [0.818, 10.462, 11.571], [9.762, 3.051, 10.088], [9.844, 9.984, 11.151], [8.839, 3.46, 11.352], [3.147, 6.063, 6.964], [5.234, 7.681, 12.658], [7.966, 6.501, 6.221], [5.326, 8.255, 10.066], [8.834, 8.78, 13.906], [7.014, 5.843, 16.047], [3.481, 0.656, 8.384], [8.087, 2.31, 12.167], [1.668, 5.991, 7.654], [9.011, 9.677, 12.529], [1.436, 3.488, 6.355], [5.689, 9.209, 20.922], [4.591, 3.69, 13.6], [7.749, 8.847, 8.914], [3.487, 6.549, 11.061], [5.069, 1.297, 10.379], [10.019, 8.681, 10.21], [9.06, 3.06, 6.701], [9.16, 4.525, 7.345], [2.323, 1.757, 8.571], [0.912, 4.093, 12.149], [7.348, 5.803, 11.445], [1.937, 6.404, 10.734], [2.502, 4.258, 5.342], [5.231, 5.897, 5.564], [8.787, 7.832, 9.64], [9.824, 4.234, 12.378], [0.892, 1.212, 9.093], [1.892, 6.64, 9.134], [3.836, 2.055, 11.105], [1.944, 4.123, 14.84], [6.396, 6.218, 6.708], [7.013, 1.769, 13.256], [6.425, 4.864, 7.645], [9.197, 1.808, 7.734], [2.15, 5.462, 15.707], [5.918, 7.503, 7.564], [6.14, 3.351, 7.068], [2.119, 2.193, 7.019], [5.834, 2.175, 8.138], [2.906, 2.614, 9.858], [3.899, 4.96, 5.991], [3.174, 0.895, 12.094], [10.445, 3.09, 5.76], [4.702, 3.563, 6.319], [6.128, 0.597, 12.681], [3.332, 3.232, 14.635], [1.432, 4.856, 10.854], [1.185, 0.599, 14.044], [8.13, 7.117, 10.923], [1.605, 0.964, 12.541], [7.832, 4.48, 10.686], [9.147, 0.594, 10.176], [7.493, 2.953, 6.186], [5.846, 5.841, 10.889], [7.442, 5.733, 13.039], [1.258, 7.296, 11.894], [4.149, 3.312, 12.071], [9.209, 6.753, 8.552], [0.376, 6.528, 6.734], [5.028, 0.92, 8.802], [5.124, 10.329, 15.61], [9.854, 1.72, 9.216], [5.696, 10.062, 8.302], [9.309, 6.097, 7.104], [1.32, 4.409, 7.715], [4.944, 7.127, 11.167], [7.432, 10.238, 22.84], [7.261, 8.412, 14.155], [2.178, 2.503, 24.606], [5.682, 3.874, 23.131], [6.968, 4.972, 18.377], [9.146, 8.679, 20.835], [3.934, 6.458, 24.234], [2.018, 8.869, 21.029], [2.182, 3.873, 23.133], [7.283, 7.765, 20.448], [9.181, 9.124, 23.133], [3.93, 2.927, 19.433], [5.684, 5.312, 24.657], [9.046, 1.747, 18.494], [7.598, 4.188, 20.204], [7.43, 7.712, 22.649], [0.434, 6.459, 24.234], [0.429, 7.711, 22.649], [9.182, 7.754, 24.606], [2.662, 0.319, 17.194], [3.608, 9.131, 16.353], [5.684, 0.062, 24.656], [0.556, 3.86, 20.018], [7.864, 1.305, 14.564], [9.261, 9.626, 15.279], [2.754, 6.644, 19.964], [2.179, 7.752, 24.608], [3.38, 10.477, 19.802], [2.181, 9.123, 23.135], [7.434, 6.459, 24.233], [3.926, 7.711, 22.65], [0.577, 8.79, 18.8], [0.432, 1.21, 24.231], [0.432, 10.237, 22.843], [0.424, 7.688, 20.578], [9.302, 3.834, 18.704], [2.271, 4.131, 21.013], [4.122, 8.233, 18.18], [0.428, 2.461, 22.647], [5.23, 1.072, 18.196], [3.184, 8.86, 14.294], [6.18, 6.552, 14.351], [3.895, 8.365, 20.224], [9.182, 0.062, 24.657], [3.925, 2.461, 22.647], [1.557, 0.116, 18.818], [0.434, 4.988, 22.844], [2.182, 0.061, 24.657], [9.331, 3.734, 21.106], [5.679, 2.504, 24.602], [8.557, 2.646, 16.698], [8.469, 4.814, 17.085], [2.185, 5.311, 24.658], [3.932, 1.21, 24.232], [9.179, 2.504, 24.602], [3.932, 4.987, 22.843], [5.68, 7.754, 24.605], [9.182, 3.875, 23.131], [8.138, 6.079, 20.497], [7.433, 1.21, 24.23], [3.931, 10.237, 22.843], [9.72, 6.38, 17.122], [5.687, 4.031, 20.963], [5.681, 9.125, 23.132], [3.978, 4.944, 20.14], [7.427, 2.463, 22.646], [5.038, 7.502, 15.915], [5.67, 6.633, 17.707], [9.183, 5.312, 24.657], [4.736, 5.248, 13.885], [7.433, 4.99, 22.841], [7.279, 7.876, 18.356], [1.639, 4.139, 18.237], [1.587, 7.421, 14.059], [5.193, 1.286, 20.175], [7.401, 2.116, 19.612], [5.381, 6.729, 19.99], [5.459, 3.005, 16.499], [7.972, 0.083, 17.774], [1.825, 7.997, 16.349], [9.157, 8.767, 17.366], [3.747, 2.791, 17.329], [10.437, 0.512, 17.329], [0.32, 5.913, 19.73], [0.44, 1.723, 19.508], [4.153, 5.246, 18.076], [5.22, 9.572, 13.628], [10.076, 1.319, 15.29], [1.22, 2.519, 12.237], [1.693, 6.213, 17.761], [9.947, 7.602, 13.995], [1.612, 4.853, 13.41], [6.003, 2.934, 13.831], [0.774, 3.176, 15.383], [6.582, 1.166, 16.433]]}, "structure_after_r2SCAN": {"cell_angstrom": [10.5, 10.5, 30.0], "elements": "Si O O Si Si O O O O Si O O O Si O Si O Si O O O O Si O Si Si Si Si O O Si O O O Si Si Si Si O O O O Si O O O Si O O O O O O O O Si O O O O O O O O O Si O Si O Si O Si O O O Hf O O Hf O Hf Hf Hf O O Hf Hf O Hf O O O Hf O Hf O O O O O Hf Hf O O Hf O Hf O O O O O O Hf Hf O O Hf O O O O O Hf O Hf O O O Hf O Hf O O O Hf Hf O O Hf O O O O O Ce Ce O O O O O Ce Ce O O O O Lu Ce O Ce O O O O Lu", "tags": "01111010111010101101110001110011001101001000010100111111110111100010000121221121212121122221121111212221221111211112212212112222221221121211212111111111111111111111111", "positions_angstrom": [[6.169, 8.598, 8.723], [0.9, 10.497, 11.543], [9.803, 3.079, 10.046], [9.924, 10.002, 11.133], [8.875, 3.558, 11.272], [3.147, 6.063, 6.964], [5.287, 7.699, 12.675], [7.966, 6.501, 6.221], [5.319, 8.274, 10.065], [8.97, 8.834, 13.916], [7.173, 6.105, 16.031], [3.481, 0.656, 8.384], [8.039, 2.442, 12.044], [1.668, 5.991, 7.654], [9.14, 9.711, 12.538], [1.436, 3.488, 6.355], [5.864, 9.62, 20.866], [4.642, 3.685, 13.559], [7.749, 8.847, 8.914], [3.5, 6.594, 11.121], [5.078, 1.319, 10.374], [10.068, 8.721, 10.155], [9.06, 3.06, 6.701], [9.16, 4.525, 7.345], [2.323, 1.757, 8.571], [0.928, 4.147, 12.162], [7.395, 5.872, 11.408], [1.962, 6.429, 10.732], [2.502, 4.258, 5.342], [5.231, 5.897, 5.564], [8.817, 7.865, 9.624], [9.841, 4.297, 12.346], [0.892, 1.212, 9.093], [1.892, 6.64, 9.134], [3.86, 2.12, 11.072], [2.029, 4.172, 14.822], [6.396, 6.218, 6.708], [7.095, 1.774, 13.161], [6.425, 4.864, 7.645], [9.197, 1.808, 7.734], [2.381, 5.424, 15.757], [5.918, 7.503, 7.564], [6.14, 3.351, 7.068], [2.119, 2.193, 7.019], [5.834, 2.175, 8.138], [2.912, 2.646, 9.833], [3.899, 4.96, 5.991], [3.206, 1.003, 12.1], [10.445, 3.09, 5.76], [4.702, 3.563, 6.319], [6.346, 0.508, 12.601], [3.368, 3.231, 14.554], [1.489, 4.876, 10.868], [1.211, 0.663, 14.036], [8.164, 7.212, 10.944], [1.643, 1.023, 12.53], [7.938, 4.621, 10.572], [9.171, 0.615, 10.208], [7.493, 2.953, 6.186], [5.882, 5.882, 10.876], [7.489, 5.735, 13.0], [1.26, 7.331, 11.868], [4.219, 3.392, 12.008], [9.209, 6.753, 8.552], [0.376, 6.528, 6.734], [5.028, 0.92, 8.802], [5.225, 10.547, 15.595], [9.854, 1.72, 9.216], [5.696, 10.062, 8.302], [9.309, 6.097, 7.104], [1.32, 4.409, 7.715], [4.971, 7.155, 11.181], [7.598, 10.719, 22.776], [7.406, 8.431, 14.122], [2.345, 2.984, 24.542], [5.849, 4.355, 23.066], [7.103, 5.283, 18.352], [9.324, 9.035, 20.678], [4.1, 6.939, 24.169], [2.08, 9.401, 20.823], [2.348, 4.354, 23.069], [7.452, 8.138, 20.438], [9.348, 9.606, 23.069], [4.089, 3.379, 19.453], [5.851, 5.794, 24.593], [9.135, 2.029, 18.462], [7.741, 4.544, 20.174], [7.597, 8.194, 22.585], [0.6, 6.94, 24.169], [0.596, 8.192, 22.585], [9.348, 8.235, 24.542], [2.653, 0.329, 17.235], [3.701, 9.356, 16.316], [5.85, 0.544, 24.592], [0.706, 4.079, 20.028], [8.007, 1.451, 14.477], [9.336, 9.743, 15.277], [2.834, 7.09, 20.016], [2.345, 8.234, 24.544], [3.609, 10.858, 19.731], [2.348, 9.604, 23.07], [7.6, 6.94, 24.168], [4.093, 8.192, 22.586], [0.698, 8.916, 18.677], [0.598, 1.691, 24.167], [0.598, 10.718, 22.779], [0.626, 7.95, 20.522], [9.45, 4.084, 18.659], [2.403, 4.536, 20.977], [4.364, 8.572, 18.127], [0.594, 2.942, 22.583], [5.275, 1.593, 18.06], [3.287, 9.054, 14.224], [6.258, 6.583, 14.317], [4.073, 8.759, 20.159], [9.348, 0.544, 24.592], [4.092, 2.942, 22.583], [1.665, 0.281, 18.922], [0.6, 5.47, 22.779], [2.349, 0.543, 24.593], [9.478, 4.138, 21.06], [5.846, 2.985, 24.538], [8.629, 2.891, 16.641], [8.58, 5.028, 17.039], [2.351, 5.792, 24.594], [4.099, 1.691, 24.167], [9.346, 2.985, 24.538], [4.099, 5.469, 22.779], [5.846, 8.235, 24.54], [9.349, 4.356, 23.067], [8.28, 6.446, 20.42], [7.599, 1.692, 24.165], [4.098, 10.718, 22.779], [9.898, 6.542, 17.075], [5.846, 4.47, 20.931], [5.848, 9.606, 23.068], [4.114, 5.376, 20.18], [7.594, 2.944, 22.582], [5.144, 7.683, 15.82], [5.813, 6.949, 17.659], [9.35, 5.794, 24.592], [4.852, 5.226, 13.891], [7.599, 5.471, 22.777], [7.416, 8.196, 18.308], [1.769, 4.34, 18.235], [1.781, 7.532, 13.999], [5.318, 1.693, 20.101], [7.522, 2.437, 19.594], [5.509, 7.121, 19.99], [5.592, 3.496, 16.364], [7.996, 0.413, 17.667], [2.007, 8.068, 16.24], [9.219, 9.08, 17.404], [3.904, 3.384, 17.321], [10.458, 0.66, 17.378], [0.478, 6.156, 19.692], [0.552, 1.958, 19.492], [4.262, 5.638, 18.101], [5.42, 9.587, 13.69], [10.133, 1.43, 15.284], [1.198, 2.566, 12.262], [1.668, 6.42, 17.709], [10.128, 7.712, 14.05], [1.626, 4.917, 13.425], [5.972, 2.792, 13.817], [0.843, 3.254, 15.387], [6.594, 1.553, 16.331]]}, "run_times": ["melt and quench of 2 cells with the learned potential PET-MAD, 64 runs (167 atoms): 2,022 to 11,481 s each on 4 vCPUs (AMD EPYC, Intel Xeon).", "r²SCAN relaxation, 128 runs (167 atoms): 419 to 11,751 s each on 16 vCPUs (AMD EPYC, Intel Xeon).", "HSE06 single point, 4 runs (167 atoms): 603 to 1,278 s each on 16 vCPUs (AMD EPYC, Intel Xeon)."]}